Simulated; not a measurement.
{"formula": "NaTi2(P2O7)2", "space_group": "P1", "property": "band gap", "method": {"name": "HSE06, without phonons or spin–orbit coupling", "program": "dft", "known_error": "In our tests on seven magnetic oxides of Ti or V, HSE06's gap was 0.9 to 2.2 eV wider than the measured one."}, "notes": ["HSE06 can hold up moments and open a false gap in a compound that is really a metal, as many with one d electron or a mixed valence are.", "Coordinates of k are in the reciprocal axes of the conventional cell.", "The remaining notes are on the crystal's structure and ground state.", "r²SCAN+U can choose the wrong magnetic order, or give one to a crystal that really has none.", "A U can give moments to a compound with one d electron that really has none, as it does the metal SrVO₃, and VO₂, whose ions really pair."], "caution": "The crystal's structure or ground state is in some doubt; see the notes after the results.", "structure": {"cell": {"a": 4.885, "b": 6.916, "c": 8.134, "alpha": 90.68, "beta": 94.17, "gamma": 105.15}, "sites": [["Na", "1a", -0.0942, 0.0102, -0.026], ["Ti", "1a", 0.0663, 0.0063, 0.4898], ["Ti", "1a", 0.5605, 0.5031, 0.9918], ["P", "1a", 0.0597, 0.3801, 0.2351], ["P", "1a", 0.0657, 0.6355, 0.7478], ["P", "1a", 0.4463, 0.7729, 0.2937], ["P", "1a", 0.6861, 0.2437, 0.6863], ["O", "1a", 0.1545, 0.8103, 0.6347], ["O", "1a", 0.2047, 0.3225, 0.0905], ["O", "1a", 0.2426, 0.9049, 0.3092], ["O", "1a", 0.2831, 0.5517, 0.3445], ["O", "1a", 0.3156, 0.5563, 0.8035], ["O", "1a", 0.4298, 0.1868, 0.562], ["O", "1a", 0.5275, 0.7634, 0.118], ["O", "1a", 0.6167, 0.2531, 0.8645], ["O", "1a", 0.6997, 0.8293, 0.4207], ["O", "1a", 0.8065, 0.4576, 0.1828], ["O", "1a", 0.849, 0.4636, 0.6338], ["O", "1a", 0.8864, 0.108, 0.6739], ["O", "1a", 0.9085, 0.6888, 0.8885], ["O", "1a", 0.9749, 0.2054, 0.349]], "relaxed_in": "r²SCAN+U (U = 1.4 eV on Ti)", "starting_structure": "a calculated one from the Materials Project"}, "values": {"band_gap_eV": 1.81, "gap_type": "direct", "valence_top_at": "zone-boundary point k = (0, 0.5, 0)", "conduction_bottom_at": "zone-boundary point k = (0, 0.5, 0)", "least_direct_gap_eV": 1.81, "sizes_of_the_largest_moments_within_atomic_spheres_μB": {"Ti": 0.71}}, "ground_state": {"method": "r²SCAN+U", "program": "dft", "energy_above_hull_meV_per_atom": 0, "band_gap_eV": 0.89, "magnetic_order": "ferromagnetic", "kind_of_order_is_decided_in_this_method": false}, "notes_on_the_results": {"notes": ["Both edges belong to the majority spin.", "The remaining notes are on the crystal's structure and ground state.", "The crystal's relaxation moved far from the starting structure.", "The magnetic order is undecided, since the lowest states are too close to rank with confidence.", "The gap depends on the order: in r²SCAN+U and on the same k-points, another state, with opposed spins and no net moment, has a gap that is 0.06 eV wider."]}, "run_times": {"this_property": ["HSE06 single point with band energies (21 atoms, 30 k-points, bands at 6 k-points, spin-polarised): 74 s on 16 vCPUs (Intel Xeon)."]}}